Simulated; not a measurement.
{"formula": "CuZn2AlS4", "space_group": "I-42m", "property": "effective masses", "method": {"name": "r²SCAN without spin–orbit coupling or phonons, as the bare bands' conductivity masses, averaged over each edge's carriers at 300 K", "program": "The DFT code and BoltzTraP2 26.3.1", "known_error": "In our tests against HSE06 with spin–orbit coupling, r²SCAN's mean masses were 8% off for the electrons of 12 semiconductors and 13% off for the holes of nine, which were mostly too light."}, "notes": ["A carrier's mass is the harmonic mean over directions.", "The distance to the next band is the least at one k-point, among the states within 0.1 eV of the edge.", "The remaining notes are on the crystal's structure and ground state.", "r²SCAN puts Cu's and Ag's filled d levels too high, so such a compound's gap is typically 0.6 to 1.1 eV too narrow, and can close."], "values": {"electron_mass_mₑ": 0.23, "electron_masses_by_direction_mₑ": {"in the ab plane": 0.23, "along c": 0.23}, "electron_density_of_states_mass_mₑ": 0.22, "effective_density_of_conduction_states_at_300_K_per_cm3": 2.6e+18, "conduction_bottom_at": "Γ", "distance_to_the_next_conduction_band_eV": 0.49, "hole_mass_mₑ": 1.5, "hole_masses_by_direction_mₑ": {"in the ab plane": 1.8, "along c": 1.2}, "hole_density_of_states_mass_mₑ": 1.5, "effective_density_of_valence_states_at_300_K_per_cm3": 4.7e+19, "valence_top_at": "Γ", "distance_to_the_next_valence_band_eV": 0.05}, "structure": {"cell": {"a": 5.342, "c": 10.63}, "sites": [["Cu", "2a", 0, 0, 0], ["Zn", "4d", 0, 0.5, 0.25], ["Al", "2b", 0, 0, 0.5], ["S", "8i", 0.2463, 0.2463, 0.3786]], "relaxed_in": "r²SCAN", "starting_structure": "a calculated one, made by putting other elements into a structure from the Materials Project or the Crystallography Open Database and relaxing it with the learned potential PET-OMat"}, "ground_state": {"method": "r²SCAN", "program": "dft", "energy_above_hull_meV_per_atom": 1, "magnetic_order": "none"}, "run_times": {"this_property": ["r²SCAN single point with band energies, 4 runs (8 atoms, 75 k-points): from 4 s (bands at 46 k-points) to 10 s (bands at 169 k-points) on 4 vCPUs (AMD EPYC), summing to 28 s.", "r²SCAN single point with band energies, 2 runs (8 atoms, 75 k-points, bands at 320 k-points): 6 s each on 16 vCPUs (AMD EPYC).", "BoltzTraP2, band interpolation and Boltzmann transport (8 atoms, 4 bands, 376 irreducible k-points): 30 s on 4 vCPUs (AMD EPYC).", "Together these used 7.1 vCPU-minutes."]}}